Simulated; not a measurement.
{"formula": "Ca3V2O3S4", "space_group": "P6_3", "property": "band gap", "method": {"name": "HSE06, without phonons or spin–orbit coupling", "program": "dft", "known_error": "In our tests on seven magnetic oxides of Ti or V, HSE06's gap was 0.9 to 2.2 eV wider than the measured one."}, "notes": ["HSE06 can hold up moments and open a false gap in a compound that is really a metal, as many with one d electron or a mixed valence are.", "The remaining notes are on the crystal's structure and ground state.", "r²SCAN can choose the wrong magnetic order, or give one to a crystal that really has none."], "caution": "The crystal's structure or ground state is in some doubt; see the notes after the results.", "values": {"band_gap_eV": 1.92, "gap_type": "direct", "valence_top_at": "L", "conduction_bottom_at": "L", "least_direct_gap_eV": 1.92}, "structure": {"cell": {"a": 9.243, "c": 5.791}, "sites": [["Ca", "6c", 0.0582, 0.3765, 0], ["V", "2a", 0, 0, 0.2825], ["V", "2b", "1/3", "2/3", 0.6271], ["O", "6c", 0.1375, 0.5961, 0.7294], ["S", "2b", "1/3", "2/3", 0.2442], ["S", "6c", 0.0331, 0.2273, 0.5329]], "relaxed_in": "r²SCAN", "starting_structure": "a guess, made by putting other elements into another crystal's structure, and relaxing or resizing it with learned potentials"}, "ground_state": {"method": "r²SCAN", "program": "dft", "energy_above_hull_meV_per_atom": 28, "band_gap_eV": 0.19, "magnetic_order": "ferromagnetic", "kind_of_order_is_decided_in_this_method": false}, "notes_on_the_results": {"notes": ["Both edges belong to the majority spin.", "HSE06 was started in more than one way, since it can stay in whichever state of an open shell it begins with.", "The run that is given began from a filling of the orbitals that a search in PBEsol+U had found, with a U on the d or f orbitals in its semilocal first stage alone.", "It ends 1.6 meV per atom below the state that HSE06 reaches from r²SCAN's moments alone, on the same structure, though in another build of the DFT code.", "Its orbitals have less symmetry than the structure, which wasn't relaxed in that state.", "A distortion would probably widen the gap, and an edge may lie at only some of the k-points that the structure makes equivalent.", "Another state of the electrons lies only 1.6 meV per atom above this one in HSE06, and has a gap of about 1.5 eV, so the result hangs on a very small difference in energy.", "The remaining notes are on the crystal's structure and ground state.", "The magnetic order is undecided, since the lowest states are too close to rank with confidence.", "A distortion to a lower symmetry shifts atoms by up to 0.01 Å, which is averaged out in the structure that is given."]}, "run_times": {"this_property": ["HSE06 single point with band energies (24 atoms, 24 k-points, bands at 10 k-points, spin-polarised): 5.0 min on 16 vCPUs (AMD EPYC).", "PBEsol+U single point (24 atoms, 9 k-points, spin-polarised): 57 s on 4 vCPUs (Intel Xeon).", "PBEsol+U single point (24 atoms, 9 k-points, spin-polarised): 12 s on 16 vCPUs (Intel Xeon).", "PBEsol+U search for the lowest filling of the orbitals (24 atoms, 9 k-points, spin-polarised, light settings): 4.9 min on 4 vCPUs (Intel Xeon).", "HSE06 single point with band energies, 2 runs (24 atoms, 24 k-points, spin-polarised): 9.8 min (bands at 10 k-points) and 16 min (bands at 3 k-points) on 32 vCPUs (Intel Xeon).", "Together these used 15 vCPU-hours."]}}